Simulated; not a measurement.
{"series": "Ions by the loss of X from Cu(PF3)X, in the gas", "what_changes": "the ligand X", "about": "These values are gathered from the members' own records, and the series may have further members that aren't given here. A pair of members is compared in the methods that have both. The methods disagree on it if two put it in opposite orders, each by more than any stated margin, and it's otherwise too close to tell if one is within that margin. Signs are counted likewise. A percentage is null where the mean size is within the margin. Agreement between methods doesn't show that they're right.", "quantities": [{"quantity": "the threshold at 0 K of dissociative attachment, with the electron on what is lost, in eV", "methods_and_checks": ["A threshold is the least energy that an electron has to bring for the parts at rest, with no barrier or resonance calculated, and a negative one means that the step gives out energy. Single points in PySCF, in a triple-zeta basis with diffuse functions (quadruple zeta for CCSD(T)), on ωB97X-D3(BJ) structures, with a shared spin–orbit shift and, unless the value is vertical, zero-point energy. A member may never have been made. Each ion has the lowest form that any start reached. Other isomers weren't searched for, and may lie lower. Thresholds of attachment aren't checked against measurements."], "members": [{"member": "e⁻ + CuCp(PF3) → Cu(PF3) + Cp⁻ (X = Cp)", "ωB97M-V": 2.07, "PBE0-D3(BJ)": 2.02, "r²SCAN-D4": 2.24, "B2GP-PLYP-D3(BJ)": 2.28}, {"member": "e⁻ + CuCl(PF3) → Cu(PF3) + Cl⁻ (X = Cl)", "ωB97M-V": 1.41, "PBE0-D3(BJ)": 1.38, "r²SCAN-D4": 1.49, "B2GP-PLYP-D3(BJ)": 1.52, "CCSD(T)": 1.6}, {"member": "e⁻ + Cu(acac)(PF3) → Cu(PF3) + acac⁻ (X = acac, acetylacetonato)", "ωB97M-V": 1.77, "PBE0-D3(BJ)": 1.7, "r²SCAN-D4": 1.9, "B2GP-PLYP-D3(BJ)": 1.96}, {"member": "e⁻ + Cu(nacnac)(PF3) → Cu(PF3) + nacnac⁻ (X = nacnac, N,N'-dimethyl-2,4-pentanediiminato)", "ωB97M-V": 2.73, "PBE0-D3(BJ)": 2.74, "r²SCAN-D4": 2.96, "B2GP-PLYP-D3(BJ)": 3.1}], "agreement": {"margin": 0.05, "all methods": {"on_each_member's_sign": {"agree": 4, "disagree": 0}, "on_each_pair's_order": {"agree": 6, "disagree": 0}}, "PBE0-D3(BJ) against ωB97M-V": {"on_each_member's_sign": {"agree": 4, "disagree": 0}, "on_each_pair's_order": {"agree": 6, "disagree": 0}, "mean_difference": -0.035, "mean_absolute_difference_as_percent_of_the_mean_size": 2.0, "mean_absolute_difference_in_changes_between_members_as_percent_of_their_mean_size": 6.1}, "r²SCAN-D4 against ωB97M-V": {"on_each_member's_sign": {"agree": 4, "disagree": 0}, "on_each_pair's_order": {"agree": 6, "disagree": 0}, "mean_difference": 0.153, "mean_absolute_difference_as_percent_of_the_mean_size": 7.6, "mean_absolute_difference_in_changes_between_members_as_percent_of_their_mean_size": 11.5}, "B2GP-PLYP-D3(BJ) against ωB97M-V": {"on_each_member's_sign": {"agree": 4, "disagree": 0}, "on_each_pair's_order": {"agree": 6, "disagree": 0}, "mean_difference": 0.22, "mean_absolute_difference_as_percent_of_the_mean_size": 11.0, "mean_absolute_difference_in_changes_between_members_as_percent_of_their_mean_size": 18.8}}}, {"quantity": "the threshold at 0 K of dissociative ionisation, in eV", "methods_and_checks": ["A threshold is the least energy that an electron has to bring for the parts at rest, with no barrier or resonance calculated, and a negative one means that the step gives out energy. Single points in PySCF, in a triple-zeta basis with diffuse functions (quadruple zeta for CCSD(T)), on ωB97X-D3(BJ) structures, with a shared spin–orbit shift and, unless the value is vertical, zero-point energy. A member may never have been made. Each ion has the lowest form that any start reached. Other isomers weren't searched for, and may lie lower. The check that follows covers only the members that are marked as within it. On 16 measured thresholds of dissociative ionisation (of halomethanes, three hydrides and three carbonyls), ωB97M-V is off by a mean of 0.25 eV (2.1%), which passes the limit of 3% that was set beforehand, as do its trends."], "members": [{"member": "e⁻ + CuCp(PF3) → Cu(PF3)⁺ + Cp + 2 e⁻ (X = Cp)", "ωB97M-V": 10.2, "PBE0-D3(BJ)": 10.25, "r²SCAN-D4": 10.66, "B2GP-PLYP-D3(BJ)": 10.55}, {"member": "e⁻ + CuCl(PF3) → Cu(PF3)⁺ + Cl + 2 e⁻ (X = Cl)", "ωB97M-V": 11.34, "PBE0-D3(BJ)": 11.4, "r²SCAN-D4": 11.8, "B2GP-PLYP-D3(BJ)": 11.47, "CCSD(T)": 11.5}, {"member": "e⁻ + Cu(acac)(PF3) → Cu(PF3)⁺ + acac + 2 e⁻ (X = acac, acetylacetonato)", "ωB97M-V": 10.83, "PBE0-D3(BJ)": 10.88, "r²SCAN-D4": 11.35, "B2GP-PLYP-D3(BJ)": 11.2}, {"member": "e⁻ + Cu(nacnac)(PF3) → Cu(PF3)⁺ + nacnac + 2 e⁻ (X = nacnac, N,N'-dimethyl-2,4-pentanediiminato)", "note": "In the reference determinant of B2GP-PLYP-D3(BJ), nacnac is a mixture of spins (⟨S²⟩ is 0.94, against 0.75 for a pure doublet), which makes B2GP-PLYP-D3(BJ) less sure.", "ωB97M-V": 10.79, "PBE0-D3(BJ)": 10.89, "r²SCAN-D4": 11.36, "B2GP-PLYP-D3(BJ)": 11.39}], "agreement": {"margin": 0.05, "all methods": {"on_each_member's_sign": {"agree": 4, "disagree": 0}, "on_each_pair's_order": {"agree": 5, "disagree": 0, "too_close_to_tell": 1}}, "PBE0-D3(BJ) against ωB97M-V": {"on_each_member's_sign": {"agree": 4, "disagree": 0}, "on_each_pair's_order": {"agree": 5, "disagree": 0, "too_close_to_tell": 1}, "mean_difference": 0.065, "mean_absolute_difference_as_percent_of_the_mean_size": 0.6, "mean_absolute_difference_in_changes_between_members_as_percent_of_their_mean_size": 4.6}, "r²SCAN-D4 against ωB97M-V": {"on_each_member's_sign": {"agree": 4, "disagree": 0}, "on_each_pair's_order": {"agree": 5, "disagree": 0, "too_close_to_tell": 1}, "mean_difference": 0.503, "mean_absolute_difference_as_percent_of_the_mean_size": 4.7, "mean_absolute_difference_in_changes_between_members_as_percent_of_their_mean_size": 11.3}, "B2GP-PLYP-D3(BJ) against ωB97M-V": {"on_each_member's_sign": {"agree": 4, "disagree": 0}, "on_each_pair's_order": {"agree": 5, "disagree": 0, "too_close_to_tell": 1}, "mean_difference": 0.363, "mean_absolute_difference_as_percent_of_the_mean_size": 3.4, "mean_absolute_difference_in_changes_between_members_as_percent_of_their_mean_size": 41.3}}}, {"quantity": "the threshold at 0 K of dissociative attachment, with the electron on what remains, in eV", "methods_and_checks": ["A threshold is the least energy that an electron has to bring for the parts at rest, with no barrier or resonance calculated, and a negative one means that the step gives out energy. Single points in PySCF, in a triple-zeta basis with diffuse functions (quadruple zeta for CCSD(T)), on ωB97X-D3(BJ) structures, with a shared spin–orbit shift and, unless the value is vertical, zero-point energy. A member may never have been made. Each ion has the lowest form that any start reached. Other isomers weren't searched for, and may lie lower. Thresholds of attachment aren't checked against measurements."], "members": [{"member": "e⁻ + CuCp(PF3) → Cu(PF3)⁻ + Cp (X = Cp)", "ωB97M-V": 2.56, "PBE0-D3(BJ)": 2.39, "r²SCAN-D4": 2.53, "B2GP-PLYP-D3(BJ)": 2.81}, {"member": "e⁻ + CuCl(PF3) → Cu(PF3)⁻ + Cl (X = Cl)", "ωB97M-V": 3.7, "PBE0-D3(BJ)": 3.54, "r²SCAN-D4": 3.66, "B2GP-PLYP-D3(BJ)": 3.73, "CCSD(T)": 3.71}, {"member": "e⁻ + Cu(acac)(PF3) → Cu(PF3)⁻ + acac (X = acac, acetylacetonato)", "ωB97M-V": 3.19, "PBE0-D3(BJ)": 3.02, "r²SCAN-D4": 3.22, "B2GP-PLYP-D3(BJ)": 3.47}, {"member": "e⁻ + Cu(nacnac)(PF3) → Cu(PF3)⁻ + nacnac (X = nacnac, N,N'-dimethyl-2,4-pentanediiminato)", "note": "In the reference determinant of B2GP-PLYP-D3(BJ), nacnac is a mixture of spins (⟨S²⟩ is 0.94, against 0.75 for a pure doublet), which makes B2GP-PLYP-D3(BJ) less sure.", "ωB97M-V": 3.15, "PBE0-D3(BJ)": 3.03, "r²SCAN-D4": 3.23, "B2GP-PLYP-D3(BJ)": 3.65}], "agreement": {"margin": 0.05, "all methods": {"on_each_member's_sign": {"agree": 4, "disagree": 0}, "on_each_pair's_order": {"agree": 5, "disagree": 0, "too_close_to_tell": 1}}, "PBE0-D3(BJ) against ωB97M-V": {"on_each_member's_sign": {"agree": 4, "disagree": 0}, "on_each_pair's_order": {"agree": 5, "disagree": 0, "too_close_to_tell": 1}, "mean_difference": -0.155, "mean_absolute_difference_as_percent_of_the_mean_size": 4.9, "mean_absolute_difference_in_changes_between_members_as_percent_of_their_mean_size": 4.6}, "r²SCAN-D4 against ωB97M-V": {"on_each_member's_sign": {"agree": 4, "disagree": 0}, "on_each_pair's_order": {"agree": 5, "disagree": 0, "too_close_to_tell": 1}, "mean_difference": 0.01, "mean_absolute_difference_as_percent_of_the_mean_size": 1.4, "mean_absolute_difference_in_changes_between_members_as_percent_of_their_mean_size": 12.1}, "B2GP-PLYP-D3(BJ) against ωB97M-V": {"on_each_member's_sign": {"agree": 4, "disagree": 0}, "on_each_pair's_order": {"agree": 5, "disagree": 0, "too_close_to_tell": 1}, "mean_difference": 0.265, "mean_absolute_difference_as_percent_of_the_mean_size": 8.4, "mean_absolute_difference_in_changes_between_members_as_percent_of_their_mean_size": 41.6}}}]}